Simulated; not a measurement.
{"formula": "WRuRhIr", "space_group": "Pmmm", "property": "Mössbauer parameters", "of": {"nucleus": "193Ir"}, "method": {"name": "r²SCAN", "program": "dft", "known_error": "These runs use's own PAW data, which differ from the ground state's."}, "notes": ["Spin–orbit coupling is left out, which can move the gradients at and beside W and Ir. In our tests it moved some heavy elements' by next to nothing, and Bi's in Bi₂Se₃ by over half."], "structure": {"cell": {"a": 3.806, "b": 3.834, "c": 3.888}, "sites": [["W", "1a", 0, 0, 0], ["Ru", "1f", 0.5, 0.5, 0], ["Rh", "1g", 0, 0.5, 0.5], ["Ir", "1d", 0.5, 0, 0.5]], "relaxed_in": "r²SCAN", "starting_structure": "a calculated one from the Alexandria database"}, "values": {"sites": {"Ir": {"isomer_shift_mm_per_s": 0.97, "quadrupole_splitting_mm_per_s": 0.6, "Vzz_1e21_V_per_m2": 3.81, "asymmetry": 0.34, "Vzz_axis": "along a"}}}, "ground_state": {"method": "r²SCAN", "program": "dft", "energy_above_hull_meV_per_atom": 57, "magnetic_order": "none"}, "notes_on_the_results": {"notes": ["The parameters are for atoms at rest. Velocities are for the γ ray of 73 keV. The splitting has the sign of eQVzz, for the ground level's tabulated quadrupole moment Q of +751 mb (Stone, IAEA, INDC(NDS)-0833, 2021).", "By Löwdin's projections in the DFT code, Ir's d orbitals hold 7.85 electrons, and dxy + dx²−y² − (dxz + dyz)/2 − dz² is 0.00, with z along the axis of Vzz. These counts move charge from anions to cations, so they compare only between sites with like neighbours, and to about 0.03 electron. A positive imbalance makes Vzz more positive, but uneven p orbitals, which aren't counted, often outweigh it.", "The isomer shift is against Ir metal, from the density at the nucleus by a straight line that is fitted to the measured shifts of 7 sites. So few sites make the known error itself unsure, and five of them are complex ions, which we calculated in salts of our own choice."]}, "run_times": {"this_property": ["r²SCAN single point with electric field gradients (4 atoms, 17,640 k-points): 2.1 min on 4 vCPUs (Intel Xeon).", "r²SCAN single point with electric field gradients on a coarser k-mesh as a check (4 atoms, 6,750 k-points): 43 s on 4 vCPUs (Intel Xeon).", "r²SCAN single point (4 atoms, 3,456 k-points): 59 s on 4 vCPUs (Intel Xeon).", "Together these used 15 vCPU-minutes."]}}